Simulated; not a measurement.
{"material": "amorphous SiO₂/largely crystalline HfO₂ with an oxide layer of 50% Al and 50% Ge", "family": "dipole layers between amorphous silica and largely crystalline hafnia", "design": {"dopant": "Ge", "codopant": "Al", "share": 50}, "added_cations_1e14_per_cm2": {"Al": 3.63, "Ge": 3.63}, "method": "Learned potentials made this structure. NEP89 quenched the two films, and PET-MAD relaxed them, and then, with every mass set to 25 u, melted the middle of the stack at 5000 K, held it at 3200 K for 4.5 ps, cooled it to 1400 K in 9 ps and then to 100 K, and relaxed it. r²SCAN at 500 eV (PAW, Γ point, dipole correction) then relaxed it for up to 12 steps, towards 0.12 eV/Å. Atoms tagged 0 stayed where the potentials put them, and those tagged 2 moved as one body. The undoped stacks' and crystalline oxides' values were calculated beforehand in the DFT code, with the same PAW files. A threshold shift is the vacuum step of a blank, which is the same stack with a layer of HfO₂, less this stack's.", "check_against_measurements": "This method missed its check: for six elements, differences between mean shifts were 0.32 V off, where 0.25 was allowed and predicting no change gives 0.44. That supports a large change's direction, and not its size. The other quantities are unchecked. Measured with Al alone, in other stacks: +40 mV for each 10¹⁴/cm² (Suarez-Segovia et al., IEEE Electron Device Letters), and +0.12 V for 0.56 nm of its oxide (Zheng et al., IEEE Transactions on Electron Devices, 2022). No measured shift was compared for Ge.", "limits": "There is no silicon channel, gate metal or fixed charge, and the layer was put at the interface by hand. The potentials have no explicit long-range electrostatics. PET-MAD's energies favour large dipoles more than r²SCAN's do, so it probably exaggerates differences between layers. The slab's free faces can set its gap. The melt's height is fixed by an assumed volume for each oxide, which the added thickness mostly repeats.", "note": "This is one small glass. Its step scatters from glass to glass by 0.6 to 1.2 V, depending on the layer, so only the mean of many is a prediction. A state's shares are as the DFT code divides it among the atoms, and another division would give other shares.", "zero_of_the_shifts": "The blank only adds HfO₂ to HfO₂, which should shift nothing, yet its vacuum step lies 0.26 ± 0.05 V from that of the stack with no layer, for an unknown cause. So the zero of these shifts is unsure by about that much, and those from the blank were mostly more negative than the measured ones.", "threshold_shift_of_all_cells_V": {"mean": 0.237, "standard_error": 0.084, "cells": 124, "mean_from_the_stack_with_no_layer": 0.502}, "r2SCAN": {"vacuum_step_hafnia_less_silica_eV": -0.801, "slab_gap_eV": 3.706, "highest_filled_state_shares": {"Si": 0.0, "O": 0.95, "Hf": 0.05, "Al": 0.0, "Ge": 0.0}, "lowest_empty_state_shares": {"Si": 0.02, "O": 0.52, "Hf": 0.29, "Al": 0.01, "Ge": 0.16}, "threshold_shift_V": -0.618, "largest_force_left_eV_per_angstrom": 0.111, "dopants": {"Al": {"effective_coordination_number": 4.81, "oxygen_bond_angstrom": 1.859, "share_of_its_oxygens_on_Si": 0.24, "share_of_its_oxygens_on_Hf": 0.76}, "Ge": {"effective_coordination_number": 4.11, "oxygen_bond_angstrom": 1.773, "share_of_its_oxygens_on_Si": 0.33, "share_of_its_oxygens_on_Hf": 0.53}}, "Si_O_Si_bridges": 42, "oxygens_on_one_Si": 12, "O_O_bonds": 0}, "structure_from_the_learned_potentials": {"cell_angstrom": [10.5, 10.5, 29.0], "elements": "Si O O Si Si Si Si O O Si Si O Si O O O O O O Si O O Si O O O O Si O Si O Si O O O O O O Si O O O Si O Si O Si Si O Si O Si Si O O Si O O O O O O O Si O Si O O O O O O O O O Hf Hf Hf O O O Hf O Hf O Hf O Hf Hf Hf O O O Hf O O Hf Hf O O Hf Hf O O O Hf O O Hf O O Hf O O O O O Hf Hf O O Hf O O Hf O O Hf Hf O O O O O O O O O O O Hf O O O O Al O Ge Ge O O Al O Ge O Ge O O O O O O Al Al O O", "tags": "0001100000110101011101100110010111110111010011111000110111100100101010101212122222122221221121121121212111221112112121221122122221112112112111221111111111111111111111", "positions_angstrom": [[0.76, 0.581, 5.949], [4.452, 4.374, 8.115], [8.65, 3.185, 6.838], [2.475, 1.764, 15.291], [9.884, 4.833, 10.538], [4.683, 7.5, 6.649], [5.706, 1.906, 6.042], [0.191, 9.733, 6.656], [2.17, 0.05, 5.297], [8.631, 1.666, 6.249], [6.295, 6.976, 10.613], [4.82, 6.58, 10.124], [9.533, 9.768, 7.799], [1.743, 1.112, 13.97], [4.379, 6.017, 6.036], [0.867, 4.388, 11.028], [1.183, 1.844, 6.875], [10.299, 0.562, 11.822], [8.775, 4.196, 11.506], [6.32, 1.74, 12.635], [5.341, 3.475, 5.777], [5.523, 10.066, 9.404], [6.994, 4.644, 15.255], [3.704, 10.429, 7.552], [3.813, 7.754, 8.005], [3.058, 8.408, 10.484], [9.909, 6.464, 10.637], [9.352, 4.511, 7.442], [2.787, 3.875, 6.138], [2.275, 5.147, 10.819], [4.206, 8.718, 5.658], [7.293, 4.404, 12.116], [10.071, 9.977, 9.352], [7.348, 4.433, 13.704], [7.785, 1.179, 13.041], [5.578, 0.535, 11.826], [7.197, 1.58, 5.499], [6.314, 8.473, 11.247], [3.593, 3.386, 9.187], [6.731, 5.842, 11.653], [8.646, 0.603, 7.492], [3.481, 4.081, 10.654], [1.56, 3.396, 7.086], [2.054, 3.38, 8.631], [3.508, 7.222, 9.458], [2.526, 6.219, 12.026], [10.016, 7.534, 11.838], [2.483, 7.858, 11.887], [0.943, 8.28, 12.009], [7.62, 7.162, 7.797], [9.89, 1.242, 5.256], [4.726, 0.668, 8.582], [6.348, 10.036, 10.803], [5.757, 1.972, 14.147], [8.622, 8.436, 7.794], [9.345, 10.174, 10.813], [7.255, 6.868, 9.326], [4.01, 1.837, 9.475], [7.25, 3.47, 18.86], [9.582, 4.357, 9.038], [0.354, 4.46, 6.807], [9.036, 8.747, 11.529], [4.675, 0.869, 5.322], [4.265, 4.461, 6.491], [7.822, 0.16, 10.508], [3.661, 10.243, 5.927], [2.32, 6.108, 9.479], [8.454, 5.859, 7.213], [9.686, 6.747, 13.21], [5.608, 1.663, 7.659], [6.375, 3.106, 11.738], [6.298, 7.531, 6.91], [10.292, 5.099, 15.359], [6.569, 1.554, 23.742], [3.306, 8.148, 18.591], [5.131, 1.553, 22.216], [6.214, 1.813, 18.458], [10.386, 5.048, 22.212], [6.243, 10.302, 21.929], [9.014, 5.047, 23.68], [3.717, 6.808, 21.736], [10.381, 1.552, 22.213], [9.288, 1.03, 16.739], [5.128, 8.554, 22.222], [3.715, 10.306, 21.733], [7.716, 10.301, 23.314], [8.975, 3.293, 21.728], [9.202, 6.785, 19.58], [7.719, 6.8, 23.314], [7.72, 3.298, 23.312], [5.999, 7.893, 17.182], [4.525, 2.819, 17.675], [3.758, 8.558, 23.694], [9.016, 3.161, 19.596], [0.492, 6.706, 18.453], [8.969, 6.803, 21.729], [3.893, 10.199, 19.63], [8.196, 9.603, 19.708], [1.317, 8.553, 23.741], [9.901, 4.95, 20.094], [2.466, 6.803, 23.318], [7.755, 1.108, 15.017], [6.252, 3.301, 21.92], [1.276, 1.997, 16.397], [10.319, 3.614, 17.931], [4.033, 3.854, 19.326], [1.003, 3.3, 21.921], [6.575, 5.049, 23.742], [5.22, 9.802, 16.292], [1.315, 7.558, 15.124], [9.284, 7.829, 15.844], [2.468, 3.3, 23.315], [3.834, 6.031, 14.776], [5.285, 10.347, 18.185], [0.995, 6.802, 21.928], [5.026, 8.632, 20.203], [0.993, 10.304, 21.927], [5.2, 7.026, 18.962], [2.464, 10.304, 23.318], [9.01, 8.552, 23.684], [0.627, 9.544, 17.231], [1.838, 7.774, 17.363], [3.759, 1.553, 23.69], [3.724, 3.299, 21.732], [9.94, 3.272, 15.934], [6.244, 6.803, 21.93], [1.322, 5.05, 23.741], [10.38, 8.553, 22.214], [5.135, 5.05, 22.217], [8.239, 6.177, 17.966], [5.194, 5.289, 20.13], [7.339, 7.828, 19.717], [8.966, 10.303, 21.727], [6.264, 1.403, 16.467], [4.831, 1.628, 20.029], [6.57, 8.552, 23.744], [2.172, 4.19, 19.283], [2.109, 5.648, 16.896], [1.317, 1.556, 23.742], [2.295, 0.478, 18.835], [0.619, 0.983, 18.068], [10.299, 1.565, 19.831], [3.763, 5.051, 23.686], [9.009, 1.547, 23.687], [3.794, 0.866, 15.715], [1.06, 4.991, 18.239], [6.883, 9.799, 15.243], [7.707, 7.381, 16.82], [0.02, 0.836, 13.545], [5.495, 4.212, 15.693], [3.512, 8.587, 15.971], [3.764, 4.984, 16.199], [7.311, 6.193, 15.524], [3.098, 7.538, 14.629], [7.956, 3.428, 15.899], [10.244, 6.735, 14.835], [4.417, 5.475, 17.841], [3.239, 3.234, 15.3], [9.635, 10.179, 14.57], [7.755, 1.018, 19.451], [9.936, 8.654, 20.041], [9.792, 2.287, 14.216], [9.558, 9.642, 16.334], [4.918, 2.472, 15.743], [3.313, 8.427, 13.152], [8.381, 9.095, 17.647]]}, "structure_after_r2SCAN": {"cell_angstrom": [10.5, 10.5, 29.0], "elements": "Si O O Si Si Si Si O O Si Si O Si O O O O O O Si O O Si O O O O Si O Si O Si O O O O O O Si O O O Si O Si O Si Si O Si O Si Si O O Si O O O O O O O Si O Si O O O O O O O O O Hf Hf Hf O O O Hf O Hf O Hf O Hf Hf Hf O O O Hf O O Hf Hf O O Hf Hf O O O Hf O O Hf O O Hf O O O O O Hf Hf O O Hf O O Hf O O Hf Hf O O O O O O O O O O O Hf O O O O Al O Ge Ge O O Al O Ge O Ge O O O O O O Al Al O O", "tags": "0001100000110101011101100110010111110111010011111000110111100100101010101212122222122221221121121121212111221112112121221122122221112112112111221111111111111111111111", "positions_angstrom": [[0.76, 0.581, 5.949], [4.452, 4.374, 8.115], [8.65, 3.185, 6.838], [2.506, 1.638, 15.336], [9.874, 4.799, 10.553], [4.683, 7.5, 6.649], [5.706, 1.906, 6.042], [0.191, 9.733, 6.656], [2.17, 0.05, 5.297], [8.631, 1.666, 6.249], [6.288, 6.937, 10.608], [4.814, 6.556, 10.106], [9.533, 9.768, 7.799], [1.772, 0.98, 14.017], [4.379, 6.017, 6.036], [0.861, 4.338, 11.017], [1.183, 1.844, 6.875], [10.305, 0.485, 11.861], [8.761, 4.159, 11.52], [6.338, 1.676, 12.7], [5.341, 3.475, 5.777], [5.521, 10.075, 9.419], [7.006, 4.549, 15.307], [3.704, 10.429, 7.552], [3.813, 7.754, 8.005], [3.037, 8.366, 10.516], [9.914, 6.424, 10.684], [9.352, 4.511, 7.442], [2.787, 3.875, 6.138], [2.26, 5.115, 10.81], [4.206, 8.718, 5.658], [7.28, 4.361, 12.147], [10.064, 9.96, 9.357], [7.325, 4.418, 13.735], [7.805, 1.115, 13.097], [5.592, 0.478, 11.879], [7.197, 1.58, 5.499], [6.3, 8.434, 11.244], [3.594, 3.382, 9.184], [6.715, 5.789, 11.64], [8.646, 0.603, 7.492], [3.48, 4.068, 10.65], [1.56, 3.396, 7.086], [2.054, 3.38, 8.631], [3.498, 7.207, 9.462], [2.504, 6.167, 12.031], [10.012, 7.489, 11.891], [2.477, 7.804, 11.926], [0.939, 8.231, 12.085], [7.62, 7.162, 7.797], [9.89, 1.242, 5.256], [4.726, 0.668, 8.582], [6.343, 10.003, 10.823], [5.784, 1.88, 14.219], [8.622, 8.436, 7.794], [9.347, 10.124, 10.83], [7.255, 6.851, 9.323], [4.007, 1.834, 9.47], [7.264, 3.338, 18.898], [9.582, 4.357, 9.038], [0.354, 4.46, 6.807], [9.035, 8.695, 11.54], [4.675, 0.869, 5.322], [4.265, 4.461, 6.491], [7.823, 0.115, 10.534], [3.661, 10.243, 5.927], [2.309, 6.09, 9.477], [8.454, 5.859, 7.213], [9.656, 6.698, 13.257], [5.608, 1.663, 7.659], [6.382, 3.041, 11.8], [6.298, 7.531, 6.91], [10.29, 4.991, 15.386], [6.577, 1.39, 23.824], [3.313, 7.977, 18.628], [5.139, 1.388, 22.298], [6.225, 1.666, 18.54], [10.394, 4.884, 22.294], [6.251, 10.137, 22.011], [9.022, 4.883, 23.762], [3.725, 6.644, 21.819], [10.389, 1.388, 22.295], [9.306, 0.895, 16.778], [5.137, 8.39, 22.304], [3.723, 10.142, 21.816], [7.724, 10.137, 23.396], [8.984, 3.128, 21.811], [9.224, 6.641, 19.675], [7.727, 6.636, 23.396], [7.728, 3.133, 23.394], [6.014, 7.79, 17.253], [4.539, 2.672, 17.738], [3.766, 8.394, 23.776], [9.008, 2.989, 19.676], [0.477, 6.55, 18.502], [8.977, 6.638, 21.812], [3.916, 10.061, 19.71], [8.278, 9.502, 19.788], [1.325, 8.389, 23.823], [9.901, 4.787, 20.163], [2.474, 6.638, 23.401], [7.766, 0.993, 15.076], [6.26, 3.137, 22.003], [1.309, 1.876, 16.442], [10.329, 3.458, 17.986], [4.046, 3.756, 19.353], [1.011, 3.136, 22.003], [6.583, 4.884, 23.824], [5.241, 9.667, 16.359], [1.316, 7.436, 15.162], [9.307, 7.711, 15.925], [2.476, 3.136, 23.397], [3.838, 5.926, 14.818], [5.296, 10.209, 18.251], [1.004, 6.638, 22.01], [5.003, 8.465, 20.274], [1.002, 10.139, 22.01], [5.212, 6.888, 19.024], [2.472, 10.139, 23.4], [9.018, 8.388, 23.767], [0.648, 9.41, 17.291], [1.837, 7.631, 17.418], [3.767, 1.389, 23.772], [3.732, 3.135, 21.815], [9.958, 3.166, 15.977], [6.252, 6.639, 22.013], [1.331, 4.886, 23.823], [10.388, 8.389, 22.296], [5.143, 4.886, 22.3], [8.177, 6.082, 18.098], [5.202, 5.163, 20.2], [7.38, 7.779, 19.839], [8.974, 10.139, 21.809], [6.295, 1.284, 16.542], [4.854, 1.46, 20.107], [6.578, 8.387, 23.826], [2.181, 4.056, 19.328], [2.102, 5.501, 16.94], [1.325, 1.392, 23.825], [2.317, 0.306, 18.884], [0.662, 0.86, 18.112], [10.308, 1.387, 19.873], [3.771, 4.887, 23.768], [9.017, 1.383, 23.769], [3.82, 0.743, 15.77], [1.057, 4.848, 18.291], [6.897, 9.686, 15.295], [7.727, 7.283, 16.911], [0.049, 0.707, 13.594], [5.514, 4.107, 15.762], [3.52, 8.462, 16.023], [3.76, 4.867, 16.236], [7.351, 6.083, 15.62], [3.09, 7.429, 14.671], [7.979, 3.316, 15.895], [10.233, 6.632, 14.877], [4.413, 5.337, 17.89], [3.267, 3.108, 15.351], [9.672, 10.041, 14.61], [7.766, 0.924, 19.572], [9.987, 8.496, 20.126], [9.844, 2.162, 14.275], [9.584, 9.528, 16.388], [4.946, 2.357, 15.827], [3.321, 8.33, 13.2], [8.402, 8.986, 17.709]]}, "run_times": ["melt and quench of 2 cells with the learned potential PET-MAD, 64 runs (166 atoms): 2,075 to 5,449 s each on 4 vCPUs (AMD EPYC, Intel Xeon).", "r²SCAN relaxation, 128 runs (166 atoms): 101 to 726 s each on 16 vCPUs (AMD EPYC, Intel Xeon).", "HSE06 single point, 4 runs (166 atoms): 355 to 490 s each on 16 vCPUs (AMD EPYC)."]}